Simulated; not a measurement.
{"formula": "SrAg2O4", "space_group": "I4_1/a", "property": "lattice thermal conductivity", "of": {"temperature_K": 300}, "method": {"name": "the phonons' Boltzmann equation with three-phonon, four-phonon and isotope scattering, and wave-like tunnelling between branches, on forces from r²SCAN", "program": "The DFT code, phono3py 4.13 and FourPhonon 1.3, with our own scripts for the force constants", "known_error": "In our test of r²SCAN near 300 K on 44 crystals that are bonded in three dimensions, it lay typically 13% above single crystals' measured values and 50% above polycrystals', and one in ten was off by a factor of 2."}, "notes": ["The conductivity is a mean over directions, for the perfect lattice as it is at 0 K, whether or not that survives to this temperature.", "The force constants were fitted to the forces in 100 randomly displaced supercells, with Born charges found by perturbation theory with r²SCAN.", "The strongest bonds set the cubic forces' share, which says little of a loosely held atom.", "The carriers' medians are weighted by the heat that each mode carries, and that of the free path needn't be the product of the other two. These medians follow whichever modes still carry the heat, so more scattering can raise them.", "Branches are counted from the lowest at each wavevector.", "The phonons' mesh has 490 wavevectors, and a listed mode's share of the heat is that of all its equivalent wavevectors together. The modes nearest Γ also stand for the longer waves that the mesh misses, so their shares, and those of the lowest frequencies, depend on the mesh.", "Tunnelling between branches is in the conductivity, and is left out of the shares of the heat and of the medians.", "The crystal is taken as perfectly ordered, and any mixing of its elements on one kind of site, as in a solid solution, would usually lower the conductivity, and greatly if their masses differ widely.", "Wavevectors q are in the reciprocal axes of the conventional cell.", "The remaining notes are on the crystal's structure and ground state.", "In our tests on oxides and fluorides of Cu or Ag that is beyond divalent, the gap in r²SCAN was typically 45 to 65% narrower than HSE06's, which may itself be too wide."], "structure": {"origin_choice": 2, "cell": {"a": 6.143, "c": 10.2}, "sites": [["Ag", "8c", 0, 0, 0], ["Sr", "4b", 0, 0.25, 0.625], ["O", "16f", 0.1436, 0.0315, 0.8248]], "relaxed_in": "r²SCAN", "starting_structure": "a calculated one from the Open Quantum Materials Database"}, "values": {"conductivity_W_per_m_K": 14, "conductivity_by_axis_W_per_m_K": {"a": 13, "b": 13, "c": 16}, "isotopically_pure_conductivity_W_per_m_K": 14, "conductivity_in_100_nm_grains_W_per_m_K": 7.7, "conductivity_by_axis_within_one_100_nm_grain_W_per_m_K": {"a": 7.3, "b": 7.3, "c": 8.5}, "frequency_below_which_heat_is_carried_in_100_nm_grains_cm-1": {"50%": 77, "90%": 155}, "percent_of_heat_by_the_lowest_three_branches_in_100_nm_grains": 69, "lattice_thermal_diffusivity_mm2_per_s": 5.8, "isochoric_heat_capacity_MJ_per_m3_K": 2.41, "heat_carriers": {"median_free_path_nm": 76, "median_speed_km_per_s": 2.7, "median_lifetime_ps": 27, "percent_of_heat_capacity_that_carries_half_the_heat": 1.4}, "frequency_below_which_heat_is_carried_cm-1": {"50%": 61, "90%": 117}, "percent_of_heat_by_frequency_cm-1": {"0 to 20": 5, "20 to 40": 21, "40 to 60": 22, "60 to 80": 21, "80 to 100": 13, "100 to 120": 8, "120 to 140": 3, "140 to 160": 1, "160 to 180": 1, "over 180": 5}, "percent_of_heat_by_branch": {"1": 33, "2": 24, "3": 24, "4": 5, "5": 3, "6": 2, "7 to 42": 9}, "modes_that_carry_the_most_heat": [{"branch": 3, "at": "q = (1/7, 0, 1/5)", "equivalent_wavevectors": 8, "frequency_cm-1": 54, "speed_km_per_s": 5.4, "lifetime_ps": 37, "percent_of_heat": 4.5}, {"branch": 2, "at": "q = (1/7, 0, 0)", "equivalent_wavevectors": 4, "frequency_cm-1": 21, "speed_km_per_s": 2.7, "lifetime_ps": 180, "percent_of_heat": 3.3}, {"branch": 3, "at": "q = (1/7, 0, 0)", "equivalent_wavevectors": 4, "frequency_cm-1": 37, "speed_km_per_s": 4.7, "lifetime_ps": 53, "percent_of_heat": 3.0}, {"branch": 3, "at": "q = (1/7, 1/7, 1/5)", "equivalent_wavevectors": 8, "frequency_cm-1": 63, "speed_km_per_s": 5.0, "lifetime_ps": 27, "percent_of_heat": 2.5}, {"branch": 1, "at": "q = (1/7, 0, 1/5)", "equivalent_wavevectors": 8, "frequency_cm-1": 24, "speed_km_per_s": 2.7, "lifetime_ps": 80, "percent_of_heat": 2.4}, {"branch": 1, "at": "q = (1/7, 1/7, 1/5)", "equivalent_wavevectors": 8, "frequency_cm-1": 31, "speed_km_per_s": 2.8, "lifetime_ps": 75, "percent_of_heat": 2.2}, {"branch": 1, "at": "q = (1/7, 0, 0)", "equivalent_wavevectors": 4, "frequency_cm-1": 17, "speed_km_per_s": 3.1, "lifetime_ps": 80, "percent_of_heat": 1.9}, {"branch": 2, "at": "q = (1/7, 0, 1/5)", "equivalent_wavevectors": 8, "frequency_cm-1": 31, "speed_km_per_s": 3.0, "lifetime_ps": 50, "percent_of_heat": 1.9}], "heat_capacity_weighted_anharmonic_linewidth_percent_of_frequency": 1.2, "cubic_forces_at_classical_thermal_displacements_percent_of_harmonic": 16, "four_phonon_percent_of_heat_carrying_phonons_scattering": 5, "tunnelling_percent_of_conductivity": 2}, "ground_state": {"method": "r²SCAN", "program": "dft", "energy_above_hull_meV_per_atom": 0, "magnetic_order": "none"}, "notes_on_the_results": {"notes": ["The conductivity would be 5% higher without four-phonon scattering, and unchanged in the relaxation-time approximation.", "Our own correction for the longest sound waves, which phono3py's mesh samples poorly, gives 12% of the conductivity.", "The grains' walls are taken to scatter every phonon. The conductivity in grains includes 0.28 W/(m K) of tunnelling, which was calculated again with the walls' scattering added to the modes' widths. The values by axis within one grain include tunnelling.", "By the fitted force constants, the lowest optical mode at Γ is 124 cm⁻¹, with 58% of its kinetic energy on Ag and 36% on Sr; and the lowest mode of the waves that double the cell, at q = (1/2, 0, 1/2), is 70 cm⁻¹, moving the atoms mostly perpendicular to c, with 44% of its kinetic energy on Sr, 35% on Ag and 21% on O. A mode can be low because its atoms are heavy, so these shares needn't show which atom is held most loosely.", "A separate calculation of its harmonic spectrum, by frozen waves, found no imaginary mode at its own wavevectors."]}, "run_times": {"this_property": ["Drawing of randomly displaced supercells: 2 s on 4 vCPUs (AMD EPYC).", "r²SCAN single point, 102 runs: from 6 s (42 atoms, 12 k-points) to 24 s (70 atoms, 16 k-points) on 16 vCPUs (AMD EPYC), summing to 23 min.", "r²SCAN single point, 2 runs (42 atoms, 9 k-points): 16 to 29 s each on 4 vCPUs (AMD EPYC).", "r²SCAN DFPT permittivity and Born charges with their ground state (14 atoms, 5×5×5 k-mesh, further k-points of its own for the field's response): 15 s on 16 vCPUs (AMD EPYC).", "phono3py and FourPhonon, phonon Boltzmann transport with three-phonon scattering and randomly sampled four-phonon processes, after a fit of force constants to given forces (14 atoms, 490 three-phonon q-points): 4.2 min on 16 vCPUs (AMD EPYC).", "Together these used 7.5 vCPU-hours."]}}